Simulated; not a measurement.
{"material": "amorphous SiO₂/largely crystalline HfO₂ with an oxide layer of 75% Ga and 25% La", "family": "dipole layers between amorphous silica and largely crystalline hafnia", "design": {"dopant": "Ga", "codopant": "La", "share": 25}, "added_cations_1e14_per_cm2": {"Ga": 5.44, "La": 1.81}, "method": "Learned potentials made this structure. NEP89 quenched the two films, and PET-MAD relaxed them, and then, with every mass set to 25 u, melted the middle of the stack at 5000 K, held it at 3200 K for 4.5 ps, cooled it to 1400 K in 9 ps and then to 100 K, and relaxed it. r²SCAN at 500 eV (PAW, Γ point, dipole correction) then relaxed it for up to 12 steps, towards 0.12 eV/Å. Atoms tagged 0 stayed where the potentials put them, and those tagged 2 moved as one body. The undoped stacks' and crystalline oxides' values were calculated beforehand in the DFT code, with the same PAW files. A threshold shift is the vacuum step of a blank, which is the same stack with a layer of HfO₂, less this stack's.", "check_against_measurements": "This method missed its check: for six elements, differences between mean shifts were 0.32 V off, where 0.25 was allowed and predicting no change gives 0.44. That supports a large change's direction, and not its size. The other quantities are unchecked. No measured shift was compared for Ga.", "limits": "There is no silicon channel, gate metal or fixed charge, and the layer was put at the interface by hand. The potentials have no explicit long-range electrostatics. PET-MAD's energies favour large dipoles more than r²SCAN's do, so it probably exaggerates differences between layers. The slab's free faces can set its gap. The melt's height is fixed by an assumed volume for each oxide, which the added thickness mostly repeats.", "note": "This is one small glass. Its step scatters from glass to glass by 0.6 to 1.2 V, depending on the layer, so only the mean of many is a prediction. A state's shares are as the DFT code divides it among the atoms, and another division would give other shares.", "zero_of_the_shifts": "The blank only adds HfO₂ to HfO₂, which should shift nothing, yet its vacuum step lies 0.26 ± 0.05 V from that of the stack with no layer, for an unknown cause. So the zero of these shifts is unsure by about that much, and those from the blank were mostly more negative than the measured ones. This layer's mean shift is negative from the blank and positive from the stack with no layer, so the calculation doesn't show which way it moves a threshold.", "threshold_shift_of_all_cells_V": {"mean": -0.151, "standard_error": 0.07, "cells": 128, "mean_from_the_stack_with_no_layer": 0.114}, "r2SCAN": {"vacuum_step_hafnia_less_silica_eV": -2.355, "slab_gap_eV": 3.576, "highest_filled_state_shares": {"O": 0.93, "Si": 0.03, "Hf": 0.0, "Ga": 0.0, "La": 0.04}, "lowest_empty_state_shares": {"O": 0.44, "Si": 0.0, "Hf": 0.54, "Ga": 0.0, "La": 0.02}, "threshold_shift_V": 0.862, "largest_force_left_eV_per_angstrom": 0.091, "dopants": {"Ga": {"effective_coordination_number": 4.17, "oxygen_bond_angstrom": 1.872, "share_of_its_oxygens_on_Si": 0.2, "share_of_its_oxygens_on_Hf": 0.7}, "La": {"effective_coordination_number": 5.15, "oxygen_bond_angstrom": 2.409, "share_of_its_oxygens_on_Si": 0.5, "share_of_its_oxygens_on_Hf": 0.5}}, "Si_O_Si_bridges": 42, "oxygens_on_one_Si": 12, "O_O_bonds": 0}, "HSE06_on_that_structure": {"vacuum_step_hafnia_less_silica_eV": -2.522, "slab_gap_eV": 4.626}, "structure_from_the_learned_potentials": {"cell_angstrom": [10.5, 10.5, 29.0], "elements": "O Si Si O O Si Si O O Si O O Si O O O O O Si O O O O O O O O O Si O O Si O O O Si Si O O O Si O O O Si O O Si O O Si Si Si O Si O O O O Si O O Si Si Si O Si Si O O O O Hf Hf O Hf Hf O O O Hf Hf O O O O O O O O O O Hf O O O Hf Hf Hf O O O O O O Hf O Hf O O O O O O O O O Hf Hf Hf O O O Hf O O O Hf O O Hf Hf Hf O O Hf O O Hf O O Hf O Hf O O O Ga Ga O Ga O O O O O O O La Ga Ga O Ga La", "tags": "10001011111010010011000010101010111011110000100001011100011010100010011012111211221212221212222112122111222112121122222121111112121121222211112211111111111111111111", "positions_angstrom": [[10.296, 0.24, 9.939], [2.773, 7.508, 6.262], [5.548, 6.995, 7.066], [3.584, 1.217, 8.007], [2.35, 2.271, 10.054], [3.217, 6.475, 8.773], [10.058, 4.923, 10.795], [2.756, 3.053, 12.537], [3.929, 0.04, 10.414], [1.294, 8.582, 11.869], [7.524, 2.659, 9.441], [2.497, 7.604, 7.862], [3.623, 3.906, 13.593], [8.548, 8.969, 6.104], [0.393, 4.509, 6.841], [9.438, 6.145, 14.495], [6.854, 7.806, 7.578], [10.115, 5.268, 9.204], [3.649, 1.379, 9.612], [2.664, 7.948, 12.365], [9.142, 8.653, 8.675], [6.147, 5.694, 6.305], [2.276, 0.732, 5.875], [8.913, 0.657, 7.642], [1.059, 4.424, 11.094], [10.33, 0.14, 5.497], [0.422, 2.078, 11.812], [8.212, 4.478, 7.548], [0.016, 0.567, 11.499], [4.796, 1.503, 5.725], [8.988, 3.804, 11.348], [2.027, 4.667, 6.795], [5.835, 4.742, 10.571], [9.083, 0.315, 12.237], [4.972, 2.28, 10.072], [0.05, 9.358, 9.095], [6.048, 3.406, 9.622], [7.13, 0.213, 13.963], [3.405, 6.175, 10.373], [0.162, 8.074, 12.946], [6.69, 4.342, 7.005], [7.545, 0.778, 5.381], [4.416, 7.71, 6.11], [2.776, 3.269, 6.385], [8.673, 0.665, 13.762], [5.593, 3.934, 8.148], [2.401, 5.958, 5.827], [9.656, 5.201, 7.656], [9.346, 6.672, 7.046], [8.582, 2.362, 13.836], [8.824, 0.057, 6.11], [1.695, 2.965, 11.354], [9.477, 7.01, 13.068], [0.838, 8.418, 10.256], [1.202, 10.078, 6.202], [2.55, 5.073, 8.283], [4.798, 6.534, 8.427], [9.65, 6.186, 11.682], [7.377, 4.491, 13.465], [6.364, 1.635, 6.138], [6.753, 2.401, 12.149], [6.475, 1.238, 7.72], [8.006, 3.308, 12.499], [3.366, 1.736, 6.492], [7.773, 1.135, 8.704], [0.888, 9.844, 7.793], [4.748, 5.79, 11.261], [8.456, 7.984, 7.37], [6.737, 3.186, 5.893], [5.399, 7.2, 11.751], [7.473, 0.072, 9.839], [1.851, 8.677, 5.609], [4.377, 3.432, 19.491], [4.619, 2.27, 23.193], [4.727, 2.827, 14.142], [8.783, 2.381, 17.864], [1.168, 4.03, 19.301], [2.868, 1.122, 23.617], [1.23, 10.193, 12.111], [6.884, 9.388, 16.576], [2.866, 10.188, 22.09], [6.372, 10.186, 22.088], [8.635, 8.034, 18.754], [4.619, 3.523, 21.611], [4.421, 4.413, 17.65], [6.371, 8.813, 23.558], [9.869, 8.812, 23.569], [8.13, 8.775, 21.606], [2.635, 7.686, 19.332], [2.867, 6.374, 23.618], [10.136, 9.898, 19.981], [4.619, 0.799, 21.802], [9.866, 4.932, 22.094], [8.118, 6.051, 21.798], [6.37, 1.121, 23.616], [5.183, 1.776, 18.877], [1.298, 0.805, 19.436], [4.618, 7.521, 23.19], [2.497, 8.572, 17.127], [1.111, 8.775, 21.606], [8.121, 3.525, 21.609], [10.322, 2.43, 19.281], [4.573, 9.853, 13.482], [9.733, 0.048, 14.773], [1.118, 0.802, 21.801], [2.866, 4.934, 22.096], [4.618, 6.048, 21.803], [0.653, 7.673, 19.673], [2.821, 10.189, 20.058], [6.37, 3.563, 23.564], [7.97, 0.638, 18.505], [8.121, 0.802, 21.798], [6.089, 4.558, 19.696], [2.478, 2.419, 19.2], [1.118, 3.524, 21.614], [2.865, 8.814, 23.558], [6.369, 6.373, 23.617], [8.121, 2.269, 23.192], [6.369, 4.935, 22.093], [6.53, 2.897, 14.82], [4.62, 8.773, 21.606], [4.275, 9.452, 17.857], [2.868, 4.822, 20.035], [7.126, 6.293, 14.487], [7.966, 7.589, 13.194], [10.484, 5.753, 19.596], [3.113, 6.881, 16.502], [8.12, 7.521, 23.189], [0.641, 7.822, 17.688], [9.864, 3.561, 23.568], [6.362, 5.168, 17.776], [5.97, 0.509, 17.662], [1.115, 7.522, 23.191], [5.8, 7.088, 18.499], [9.866, 6.369, 23.619], [9.869, 10.183, 22.092], [9.869, 1.118, 23.619], [1.116, 6.049, 21.803], [4.554, 8.449, 19.517], [10.14, 2.18, 16.53], [8.278, 4.343, 17.813], [0.794, 0.717, 15.789], [2.869, 3.564, 23.569], [1.118, 2.268, 23.196], [7.032, 2.068, 16.6], [6.249, 4.647, 15.708], [7.587, 6.588, 16.483], [8.267, 9.632, 19.59], [4.343, 8.029, 13.011], [2.22, 1.612, 14.844], [7.222, 7.985, 17.627], [6.295, 9.677, 19.76], [2.849, 4.56, 14.826], [5.581, 7.697, 14.522], [5.016, 0.495, 15.777], [2.28, 9.568, 15.426], [1.409, 4.643, 17.421], [1.293, 0.013, 17.649], [9.978, 5.932, 16.812], [3.036, 5.069, 16.54], [6.002, 9.55, 14.909], [4.31, 5.104, 12.696], [3.499, 0.35, 14.698], [5.99, 0.291, 11.448]]}, "structure_after_r2SCAN": {"cell_angstrom": [10.5, 10.5, 29.0], "elements": "O Si Si O O Si Si O O Si O O Si O O O O O Si O O O O O O O O O Si O O Si O O O Si Si O O O Si O O O Si O O Si O O Si Si Si O Si O O O O Si O O Si Si Si O Si Si O O O O Hf Hf O Hf Hf O O O Hf Hf O O O O O O O O O O Hf O O O Hf Hf Hf O O O O O O Hf O Hf O O O O O O O O O Hf Hf Hf O O O Hf O O O Hf O O Hf Hf Hf O O Hf O O Hf O O Hf O Hf O O O Ga Ga O Ga O O O O O O O La Ga Ga O Ga La", "tags": "10001011111010010011000010101010111011110000100001011100011010100010011012111211221212221212222112122111222112121122222121111112121121222211112211111111111111111111", "positions_angstrom": [[10.314, 0.262, 9.91], [2.773, 7.508, 6.262], [5.548, 6.995, 7.066], [3.584, 1.217, 8.007], [2.312, 2.388, 9.954], [3.217, 6.475, 8.773], [10.043, 4.996, 10.787], [2.825, 3.162, 12.387], [3.865, 0.14, 10.446], [1.308, 8.64, 11.842], [7.499, 2.644, 9.473], [2.497, 7.604, 7.862], [3.603, 4.002, 13.509], [8.548, 8.969, 6.104], [0.393, 4.509, 6.841], [9.372, 6.231, 14.371], [6.854, 7.806, 7.578], [10.115, 5.268, 9.204], [3.608, 1.457, 9.599], [2.666, 7.987, 12.34], [9.142, 8.653, 8.675], [6.147, 5.694, 6.305], [2.276, 0.732, 5.875], [8.913, 0.657, 7.642], [1.04, 4.534, 11.145], [10.33, 0.14, 5.497], [0.458, 2.139, 11.756], [8.212, 4.478, 7.548], [0.047, 0.626, 11.455], [4.796, 1.503, 5.725], [8.989, 3.85, 11.289], [2.027, 4.667, 6.795], [5.864, 4.791, 10.553], [9.105, 0.405, 12.18], [4.936, 2.344, 10.076], [0.05, 9.358, 9.095], [6.043, 3.437, 9.624], [7.131, 0.31, 13.866], [3.411, 6.19, 10.375], [0.165, 8.13, 12.902], [6.69, 4.342, 7.005], [7.545, 0.778, 5.381], [4.416, 7.71, 6.11], [2.776, 3.269, 6.385], [8.669, 0.764, 13.69], [5.593, 3.934, 8.148], [2.401, 5.958, 5.827], [9.656, 5.201, 7.656], [9.346, 6.672, 7.046], [8.614, 2.457, 13.763], [8.824, 0.057, 6.11], [1.691, 3.065, 11.28], [9.433, 7.124, 12.971], [0.857, 8.44, 10.243], [1.202, 10.078, 6.202], [2.55, 5.073, 8.283], [4.798, 6.534, 8.427], [9.564, 6.284, 11.596], [7.397, 4.607, 13.372], [6.364, 1.635, 6.138], [6.708, 2.514, 12.204], [6.475, 1.238, 7.72], [8.012, 3.394, 12.452], [3.366, 1.736, 6.492], [7.773, 1.135, 8.704], [0.888, 9.844, 7.793], [4.781, 5.848, 11.233], [8.456, 7.984, 7.37], [6.737, 3.186, 5.893], [5.42, 7.268, 11.707], [7.484, 0.055, 9.822], [1.851, 8.677, 5.609], [4.362, 3.64, 19.301], [4.604, 2.521, 22.987], [4.655, 2.906, 14.11], [8.789, 2.566, 17.682], [1.156, 4.251, 19.125], [2.853, 1.373, 23.411], [1.247, 10.249, 12.088], [6.89, 9.566, 16.462], [2.851, 10.438, 21.884], [6.356, 10.437, 21.882], [8.653, 8.213, 18.615], [4.604, 3.774, 21.405], [4.413, 4.615, 17.483], [6.356, 9.064, 23.352], [9.854, 9.063, 23.363], [8.115, 9.026, 21.4], [2.584, 7.948, 19.153], [2.851, 6.625, 23.412], [10.12, 10.13, 19.782], [4.604, 1.049, 21.596], [9.851, 5.183, 21.888], [8.103, 6.302, 21.592], [6.355, 1.372, 23.41], [5.169, 1.977, 18.714], [1.294, 1.031, 19.238], [4.603, 7.772, 22.984], [2.49, 8.75, 16.942], [1.095, 9.026, 21.4], [8.106, 3.776, 21.403], [10.318, 2.645, 19.106], [4.569, 9.971, 13.37], [9.711, 0.155, 14.725], [1.103, 1.053, 21.595], [2.85, 5.185, 21.89], [4.602, 6.299, 21.597], [0.587, 7.904, 19.454], [2.818, 10.446, 19.867], [6.355, 3.814, 23.358], [7.97, 0.84, 18.356], [8.106, 1.052, 21.592], [6.087, 4.766, 19.527], [2.468, 2.649, 19.009], [1.102, 3.774, 21.408], [2.849, 9.065, 23.352], [6.353, 6.624, 23.411], [8.106, 2.519, 22.986], [6.353, 5.186, 21.887], [6.49, 3.02, 14.668], [4.604, 9.024, 21.4], [4.26, 9.626, 17.677], [2.856, 5.055, 19.838], [7.071, 6.415, 14.35], [7.945, 7.748, 13.102], [10.453, 5.966, 19.416], [3.136, 7.066, 16.325], [8.105, 7.772, 22.983], [0.624, 7.99, 17.48], [9.849, 3.811, 23.362], [6.358, 5.355, 17.607], [5.962, 0.696, 17.517], [1.1, 7.772, 22.985], [5.794, 7.277, 18.351], [9.85, 6.62, 23.412], [9.854, 10.434, 21.886], [9.853, 1.368, 23.413], [1.101, 6.3, 21.596], [4.529, 8.63, 19.326], [10.16, 2.391, 16.362], [8.278, 4.519, 17.639], [0.794, 0.901, 15.638], [2.853, 3.814, 23.363], [1.102, 2.519, 22.99], [7.034, 2.235, 16.451], [6.22, 4.791, 15.558], [7.55, 6.759, 16.339], [8.254, 9.829, 19.407], [4.341, 8.129, 12.94], [2.187, 1.779, 14.641], [7.228, 8.154, 17.489], [6.274, 9.879, 19.556], [2.782, 4.679, 14.695], [5.554, 7.835, 14.442], [5.01, 0.662, 15.636], [2.293, 9.759, 15.261], [1.4, 4.853, 17.25], [1.298, 0.192, 17.481], [9.944, 6.086, 16.637], [3.027, 5.26, 16.374], [5.978, 9.687, 14.814], [4.388, 5.192, 12.695], [3.507, 0.551, 14.528], [5.976, 0.377, 11.388]]}, "run_times": ["melt and quench of 2 cells with the learned potential PET-MAD, 64 runs (164 atoms): 2,254 to 5,695 s each on 4 vCPUs (AMD EPYC, Intel Xeon).", "r²SCAN relaxation, 128 runs (164 atoms): 129 to 1,368 s each on 16 vCPUs (AMD EPYC, Intel Xeon).", "HSE06 single point, 4 runs (164 atoms): 398 to 776 s each on 16 vCPUs (AMD EPYC)."]}